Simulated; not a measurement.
{"formula": "ZrPd6Al5", "space_group": "Cmmm", "property": "electric field gradients and quadrupole couplings", "method": {"name": "r²SCAN", "program": "our DFT code", "known_error": "In our tests on 74 crystals, 83 quadrupole couplings of various elements lay typically 10% from the measured ones, and within 25% four times in five, though small ones can be far off."}, "notes": ["The gradients are for atoms at rest. Vzz is the tensor's principal value of largest size. A coupling is the size of eQVzz/h, for the isotope's tabulated quadrupole moment Q (Stone, IAEA, INDC(NDS)-0833, 2021). A site's number counts its element's sites in the structure's order."], "caution": "Some of these results are doubtful; see the notes after them.", "values": {"sites": {"Zr": {"Vzz_1e21_V_per_m2": -2.08, "asymmetry": 0.44, "isotope": "91Zr", "quadrupole_coupling_size_MHz": 8.84, "highest_NQR_line_MHz": 2.56}, "Pd1": {"Vzz_1e21_V_per_m2": 1.78, "asymmetry": 0.55, "isotope": "105Pd", "quadrupole_coupling_size_MHz": 28.4, "highest_NQR_line_MHz": 8.1}, "Pd2": {"Vzz_1e21_V_per_m2": 2.39, "asymmetry": 0.21, "isotope": "105Pd", "quadrupole_coupling_size_MHz": 38.2, "highest_NQR_line_MHz": 11.4}, "Al1": {"Vzz_1e21_V_per_m2": -1.86, "asymmetry": 0.47, "Vzz_axis": "along c", "isotope": "27Al", "quadrupole_coupling_size_MHz": 6.61, "highest_NQR_line_MHz": 1.9}, "Al2": {"Vzz_1e21_V_per_m2": 0.72, "asymmetry": 0.48, "Vzz_axis": "along c", "isotope": "27Al", "quadrupole_coupling_size_MHz": 2.55, "highest_NQR_line_MHz": 0.734}, "Al3": {"Vzz_1e21_V_per_m2": -0.53, "asymmetry": 0.2, "Vzz_axis": "along b", "isotope": "27Al", "quadrupole_coupling_size_MHz": 1.87, "highest_NQR_line_MHz": 0.558}}}, "structure": {"cell": {"a": 4.407, "b": 13.197, "c": 6.207}, "sites": [["Zr", "2a", 0, 0, 0], ["Pd", "4l", 0, 0.5, 0.2632], ["Pd", "8n", 0, 0.1723, 0.2569], ["Al", "2d", 0, 0, 0.5], ["Al", "4i", 0, 0.3307, 0], ["Al", "4j", 0, 0.3371, 0.5]], "relaxed_in": "r²SCAN", "starting_structure": "a calculated one from the Alexandria database"}, "ground_state": {"method": "r²SCAN", "program": "our DFT code", "energy_above_hull_meV_per_atom": 69, "magnetic_order": "none"}, "notes_on_the_results": {"notes": ["By Löwdin's projections, Al1's p orbital along the axis of Vzz holds 0.95 electrons, and the two across it 0.75 each on average; Al2's p orbital along the axis of Vzz holds 0.74 electrons, and the two across it 0.81 each on average; Al3's p orbital along the axis of Vzz holds 0.78 electrons, and the two across it 0.74 each on average. These counts move charge from anions to cations, so they compare only between sites with like neighbours, and to about 0.03 electron. In our tests such counts followed large changes of a gradient, but not always those of about 10%.", "The gradient at Pd1 and Pd2 is what is left of large parts that cancel. In our repeats of gradients over 0.3 × 10²¹ V/m² that passed our other checks, our DFT code's and VASP's sizes differed by over a quarter at 3 of 36 sites of Pd and 12 of 55 of Pt.", "At Zr, Pd1 and Pd2, a coarser mesh of k-points may change the gradient by up to a quarter, or by 0.04 × 10²¹ V/m² where it is small.", "The remaining notes are on the crystal's structure and ground state.", "The crystal's relaxation began in space group P2/m with 12 atoms in the primitive cell, and ended within 0.03 Å of the higher symmetry of space group Cmmm."]}, "run_times": {"this_property": ["Our DFT code, r²SCAN single point with electric field gradients, 2 runs (12 atoms): 12 s (480 k-points) and 23 s (1,050 k-points) on 16 vCPUs (AMD EPYC).", "Our DFT code, r²SCAN single point (12 atoms, 480 k-points): 17 s on 16 vCPUs (AMD EPYC).", "Together these used 14 vCPU-minutes."]}}